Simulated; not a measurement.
{"formula": "Yb2S3", "space_group": "R-3c", "property": "band gap", "method": {"name": "HSE06, without phonons or spin–orbit coupling", "program": "dft", "known_error": "We have no test on such magnets, and in our tests on 44 magnetic insulators of 3d metals HSE06 missed the measured gap by 0.7 eV on average."}, "notes": ["HSE06 with spin–orbit coupling isn't set up here for magnets.", "Spin–orbit coupling, which is left out, splits a partly filled f shell, and may change this gap markedly.", "Coordinates of k are in the reciprocal axes of the conventional cell.", "The remaining notes are on the crystal's structure and ground state.", "A real form can lie above another if it is made at high pressure or temperature. DFT can also misrank two forms, as r²SCAN puts rutile above anatase, and hcp Co above bcc.", "r²SCAN binds trivalent Yb too weakly, by about 0.6 eV for each Yb atom beyond its usual error, and divalent YbCl₂ by 0.4, in our tests against measurement. It also puts Yb's filled 4f levels too high, which narrows the gap of a compound of divalent Yb or closes it.", "r²SCAN can give a metal moments that are too large, or that the real one lacks, and can choose the wrong order."], "caution": "The crystal's structure or ground state is in some doubt; see the notes after the results.", "structure": {"cell": {"a": 6.807, "c": 18.219}, "sites": [["Yb", "12c", 0, 0, 0.151], ["S", "18e", 0.3028, 0, 0.25]], "relaxed_in": "r²SCAN", "starting_structure": "a measured one from the Crystallography Open Database"}, "values": {"band_gap_eV": 2.07, "gap_type": "indirect", "valence_top_at": "Γ", "conduction_bottom_at": "zone-boundary point k = (0.5, 0, 0.5)", "least_direct_gap_eV": 2.14, "least_direct_gap_at": "Γ", "band_gap_with_spin_orbit_eV": null, "sizes_of_the_largest_moments_within_atomic_spheres_μB": {"Yb": 0.98}}, "measured": ["Measured on Yb2S3 (cubic): band gap 2.38 eV."], "ground_state": {"method": "r²SCAN", "program": "dft", "energy_above_hull_meV_per_atom": 96, "band_gap_eV": 0.0, "band_gap_with_spin_orbit_eV": 0.0, "magnetic_order": "antiferromagnetic"}, "notes_on_the_results": {"notes": ["The structure was relaxed as a metal's, since r²SCAN leaves it no gap.", "The remaining notes are on the crystal's structure and ground state.", "Another structure of this formula, one from the Materials Project in space group Pnma, lies 18 meV per atom below the crystal.", "A distortion to a lower symmetry strains the crystal by up to 1.1% and shifts atoms by up to 0.05 Å, which is averaged out in the structure that is given.", "With an open 4f shell on Yb, the crystal may really have a gap: in our tests r²SCAN left none in NaYbS₂, to which HSE06 gave 2.2 eV.", "Spin–orbit coupling takes the ground state's density of states at the Fermi level from 0.38 to 0.47 per eV per atom."]}, "run_times": {"this_property": ["HSE06 single point with band energies, 2 runs (10 atoms, 4×4×4 k-mesh, spin-polarised): 47 min (bands at 7 k-points) and 50 min (bands at 6 k-points) on 16 vCPUs (AMD EPYC)."]}}